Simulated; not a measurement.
{"formula": "PbCdS2", "space_group": "R-3m", "property": "effective masses", "method": {"name": "r²SCAN without spin–orbit coupling or phonons, as the bare bands' conductivity masses, averaged over each edge's carriers at 300 K", "program": "The DFT code and BoltzTraP2 26.3.1", "known_error": "Without spin–orbit coupling, masses in compounds of Tl, Pb, Bi, Po or At can be far off, and in our tests on two lead chalcogenides were about four times the measured ones or more."}, "notes": ["A carrier's mass is the harmonic mean over directions.", "The distance to the next band is the least at one k-point, among the states within 0.1 eV of the edge.", "Spin–orbit coupling on its heavy atoms can change the masses markedly.", "Coordinates of k are in the reciprocal axes of the conventional cell.", "The remaining notes are on the crystal's structure and ground state.", "With spin–orbit coupling a gap in r²SCAN is usually too narrow, so it needn't be nearer the real one than the gap without."], "caution": "The crystal's structure or ground state is in some doubt; see the notes after the results.", "structure": {"cell": {"a": 4.035, "c": 19.828}, "sites": [["Pb", "3a", 0, 0, 0], ["Cd", "3b", 0, 0, 0.5], ["S", "6c", 0, 0, 0.2412]], "relaxed_in": "r²SCAN", "starting_structure": "a calculated one from the Alexandria database"}, "values": {"electron_mass_mₑ": 0.25, "electron_masses_by_direction_mₑ": {"in the ab plane": 0.28, "along c": 0.2}, "electron_density_of_states_mass_mₑ": 0.57, "effective_density_of_conduction_states_at_300_K_per_cm3": 1.1e+19, "conduction_bottom_at": "zone-boundary point k = (0.5, 0, 0.5)", "distance_to_the_next_conduction_band_eV": 2.09, "hole_mass_mₑ": 0.57, "hole_masses_by_direction_mₑ": {"in the ab plane": 1.0, "along c": 0.3}, "hole_density_of_states_mass_mₑ": 1.7, "effective_density_of_valence_states_at_300_K_per_cm3": 5.7e+19, "valence_top_at": "near k = (0.07, 0, 1.47)", "distance_to_the_next_valence_band_eV": 1.08}, "ground_state": {"method": "r²SCAN", "program": "dft", "energy_above_hull_meV_per_atom": 56, "magnetic_order": "none"}, "notes_on_the_results": {"notes": ["The remaining notes are on the crystal's structure and ground state.", "Spin–orbit coupling narrows the gap in r²SCAN little, if at all. In our tests on such compounds of Pb, Bi or Po, that gap was typically 20 to 30% narrower than HSE06's, which may itself be too wide."]}, "run_times": {"this_property": ["r²SCAN single point with band energies, 7 runs (4 atoms, 108 k-points): from 5 s (bands at 1 k-point) to 12 s (bands at 320 k-points) on 4 vCPUs (Intel Xeon), summing to 62 s.", "BoltzTraP2, band interpolation and Boltzmann transport (4 atoms, 2 bands, 812 irreducible k-points): 29 s on 4 vCPUs (AMD EPYC).", "Together these used 6.1 vCPU-minutes."]}}